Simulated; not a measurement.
{"formula": "V3As2", "space_group": "P4/m", "property": "optical response and colour of a metal", "method": {"name": "r²SCAN", "program": "dft", "known_error": "In our tests on 21 metals, its reflectance near 633 nm missed the measured one by 4 percentage points in the median, but by 19 to 28 in copper, TiN and AuAl₂, and in an earlier test by 38 in VN."}, "notes": ["The spectrum is that of independent particles, without local fields or spin–orbit coupling. The free electrons' damping isn't calculated, but taken as 0.1 eV. The transitions between bands are smeared by 0.1 eV, and their lifetimes, which would smooth peaks and dips, are left out.", "A reflectance is a flat surface's at normal incidence, and the colour is that of its mirror reflection in daylight. They and ε are means over polarisations. The film is free-standing and has that mean ε, and the sunlight is AM1.5G. The sphere is far smaller than the wavelength, and a value for a range is a mean over photon energy.", "These are the figures of the magnetic order that is given, and can change much with that order. The plasma energy and colour can be far off if the moments are false.", "The lowest plasmon is taken as the first energy at which ε₁ rises through zero with an ε₂ under 2, or under 5 if that zero is sharp. The strongest peak of energy loss can lie far higher. Over 8 eV ε₁ often grazes zero, so the plasmon can be many eV wide, and another zero could have counted. Its energy hasn't been tested against measurement.", "The remaining notes are on the crystal's structure and ground state.", "r²SCAN can give a metal moments that are too large, or that the real one lacks, and can choose the wrong order.", "r²SCAN's large moments on V made several metals' volumes over 5% too large in our tests."], "structure": {"cell": {"a": 9.531, "c": 3.319}, "sites": [["V", "1a", 0, 0, 0], ["V", "1d", 0.5, 0.5, 0.5], ["V", "2e", 0, 0.5, 0], ["V", "4j", 0.3146, 0.3736, 0], ["V", "4k", 0.1022, 0.7893, 0.5], ["As", "4j", 0.0875, 0.2546, 0], ["As", "4k", 0.217, 0.548, 0.5]], "relaxed_in": "r²SCAN", "starting_structure": "a measured one from the Crystallography Open Database"}, "values": {"unscreened_plasma_energy_of_free_electrons_eV": 1.63, "least_unscreened_plasma_energy_over_polarisations_eV": 1.45, "polarisation_of_plasmon_and_onset": "along c", "lowest_plasmon_eV": 21.42, "interband_onset_eV": null, "reflectance_percent": {"450 nm": 46, "550 nm": 47, "633 nm": 49, "650 nm": 49}, "permittivity_at_633_nm": {"ε1": 5.7, "ε2": 19}, "interband_ε2": {"0.5 eV": 50, "0.75 eV": 38, "1 eV": 31, "1.25 eV": 26, "1.5 eV": 23, "2 eV": 19, "3 eV": 14, "5 eV": 12}, "colour_CIELAB": {"L*": 75, "a*": 2, "b*": 2, "C*": 2}, "sunlight_absorbed_by_an_opaque_piece_percent": 49, "daylight_through_a_10_nm_film_percent": 25, "width_of_hyperbolic_range_eV": 0.0, "absorption_of_a_small_sphere_in_water_um2_per_um3": {"400 to 700 nm": 13, "700 to 1350 nm": 4.9}, "mean_interband_ε2_from_800_to_2500_nm": 32}, "ground_state": {"method": "r²SCAN", "program": "dft", "energy_above_hull_meV_per_atom": 1, "magnetic_order": "ferrimagnetic"}, "notes_on_the_results": {"notes": ["The free electrons' plasma energy is 1.63 eV (1.5 across c and 1.9 along c). The plasmon is given for light polarised along c, where the crystal conducts best. That polarisation's ε₁ first rises through zero at 0.13 eV, but with an ε₂ of 233 that is too damped to count as a plasmon. The lowest zero that is sharp, or has little loss, is the plasmon at 21.42 eV.", "For light polarised along c, the ε₂ of the transitions between bands is already over 1 at 0.3 eV, the lowest energy that is looked at, so no onset is given. A clear window, in which it stays under 1 just above the plasmon, is looked for only where the plasmon lies under 5 eV.", "At 633 nm, depending on the polarisation, it reflects 50% across c and 47% along c, a contrast of 3 points.", "The absorption of a small sphere of it in water has no strong, clear peak between 0.5 and 5 eV, but rises to 42 μm² per μm³ by 5 eV. The sphere's plasmon needs ε₁ near −3.5 and a small ε₂.", "From 0.32 eV to 0.74 eV, ε₁ is negative for one polarisation and positive for another, and that is the widest of several such stretches. But to count as hyperbolic it has to be larger in size than ε₂ in both, and no such range is 0.05 eV wide. Within that stretch it comes nearest at 0.48 eV, where ε is 29 + 48i across c and −15 + 65i along c."]}, "run_times": {"this_property": ["r²SCAN single point with independent-particle optics (20 atoms, 288 k-points, 152 empty bands, spin-polarised): 2.1 h on 16 vCPUs (AMD EPYC)."]}}